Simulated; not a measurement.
{"formula": "Ni5Rh4Ir", "space_group": "C2/m", "property": "magnetocrystalline anisotropy and orbital moments", "method": {"name": "r²SCAN with spin–orbit coupling, in the projected form, by second variation, summed by tetrahedra, without the spins' canting", "program": "dft", "known_error": "On 20 ferromagnetic metals in our tests, given their measured structures and orders, it had the measured easy direction for 16 and the anisotropy constant within a factor of two for 10, but another order can reverse its sign. r²SCAN has no unique form for spins that can tilt. On 60 random magnets with small cells, in the DFT code but with smearing, older PAW data and coarser k-meshes, the spin–orbit part in its multicollinear form, which we trust less, differed from the projected form's by a median of 21%, and had the other sign for 6."}, "notes": ["The anisotropy field is 2K/M, the magnetic hardness is √(K/μ₀M²), and the bound on the energy product is for a coercivity as large as that field.", "With so heavy an element, second variation can be a third off a self-consistent result.", "The anisotropy is for 0 K, and includes the dipolar energy. We haven't tested the orbital moments against measurements.", "An element's sites are numbered as they come in the structure.", "The remaining notes are on the crystal's structure and ground state.", "r²SCAN can give a metal moments that are too large, or that the real one lacks, and can choose the wrong order."], "values": {"anisotropy_constant_MJ_per_m3": 3.7, "anisotropy_energy_meV_per_magnetic_atom": 0.29, "easy_axis": "[−0.28 0 1]", "hard_axis": "[0.48 0 1]", "direction_is_clear_of_the_k_point_error": true, "anisotropy_field_T": 13, "magnetic_hardness_parameter": 3.13, "bound_on_the_energy_product_kJ_per_m3": 95, "spin_magnetisation_T": 0.69, "orbital_moments_μB": {"spins along [−0.28 0 1]": {"Ni1": 0.07, "Ni2": 0.043, "Ni3": 0.048, "Rh1": 0.056, "Rh2": 0.085, "Ir": 0.013}, "spins along b": {"Ni1": 0.05, "Ni2": 0.055, "Ni3": 0.045, "Rh1": 0.055, "Rh2": 0.069, "Ir": 0.039}}}, "structure": {"cell": {"a": 13.331, "b": 3.678, "c": 5.169, "beta": 101.54}, "sites": [["Ni", "2a", 0, 0, 0], ["Ni", "4i", 0.2018, 0, 0.1017], ["Ni", "4i", 0.4009, 0, 0.7033], ["Rh", "4i", 0.2005, 0, 0.6003], ["Rh", "4i", 0.4001, 0, 0.1878], ["Ir", "2c", 0, 0, 0.5]], "relaxed_in": "r²SCAN", "starting_structure": "a calculated one from the Alexandria database"}, "ground_state": {"method": "r²SCAN", "program": "dft", "energy_above_hull_meV_per_atom": 39, "magnetic_order": "ferromagnetic"}, "notes_on_the_results": {"notes": ["Spin–orbit coupling is added to the collinear state by second variation. In r²SCAN the spin moments within atomic spheres are Ni1 0.86, Ni2 0.94, Ni3 0.93, Rh1 0.63, Rh2 0.69, Ir 0.53 μB. The magnetic atoms are taken to be those of Ni1, Ni2, Ni3, Rh1, Rh2 and Ir.", "The easiest direction is [−0.28 0 1]. Spins along b cost 0.287 meV per magnetic atom more, and along [0.48 0 1], the hardest, 0.473. The barrier between the first two is K = 3.70 MJ/m³, to within about 0.15 from the k-points and how they are summed.", "In meV per magnetic atom, the energy along b less that along [−0.28 0 1] is made of +0.274 from spin–orbit coupling in second variation with smearing, +0.013 from removing the smearing and +0.000 from the dipolar fields between the atoms (without a sample's shape). Half the change in each element's spin–orbit energy is Ni −0.039, Rh +0.043, Ir +0.247. That splits what two elements cause together equally between them, and would add up to the first part if second order were exact.", "Orbital moments are means over a site's atoms, projected on orthogonalised (Löwdin) atomic orbitals, in second variation, and positive where parallel to the atom's spin.", "The dipolar part is summed over the spin density of the run without spin–orbit coupling. It leaves out each atom's field on itself, taking an atom to be all the points that lie nearest to it.", "In its projected form, r²SCAN sees the spin density only along the direction that is being tested, so a tilt of the spins away from that direction has no exchange field. Symmetry lets the spins cant when they lie along some of these directions. The projected form leaves out the energy of that canting, which can exceed the whole anisotropy, and reverse its sign.", "The finest k-mesh has 2,688 points. The directions' energies are summed on it by tetrahedra, which have no smearing but converge more slowly with the k-mesh. The density, the spin and orbital moments and the elements' shares have a Gaussian smearing of 0.1 eV. The PAW data and the cutoff, of 627 eV, are the defaults of the DFT code."]}, "run_times": {"this_property": ["r²SCAN single point (10 atoms, 336 k-points, spin-polarised): 33 s on 8 vCPUs (Intel Xeon).", "NumPy and SciPy, dipolar sum over the spin density: 4 s on 8 vCPUs (Intel Xeon).", "r²SCAN single point with force-theorem magnetic anisotropy, continued from the converged state (10 atoms, 336 k-points, 2,688-point k-mesh for the non-self-consistent bands, spin-polarised): 5.9 min on 8 vCPUs (Intel Xeon).", "Together these used 52 vCPU-minutes."]}}